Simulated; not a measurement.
{"formula": "Y2CoPdAl4", "space_group": "Amm2", "property": "optical response and colour of a metal", "method": {"name": "r²SCAN", "program": "dft", "known_error": "In our tests on 21 metals, its reflectance near 633 nm missed the measured one by 4 percentage points in the median, but by 19 to 28 in copper, TiN and AuAl₂, and in an earlier test by 38 in VN."}, "notes": ["The spectrum is that of independent particles, without local fields or spin–orbit coupling. The free electrons' damping isn't calculated, but taken as 0.1 eV. The transitions between bands are smeared by 0.1 eV, and their lifetimes, which would smooth peaks and dips, are left out.", "A reflectance is a flat surface's at normal incidence, and the colour is that of its mirror reflection in daylight. They and ε are means over polarisations. The film is free-standing and has that mean ε, and the sunlight is AM1.5G. The sphere is far smaller than the wavelength, and a value for a range is a mean over photon energy. The dip is the lowest clear local minimum from 390 to 750 nm, and its place is only rough.", "The lowest plasmon is taken as the first energy at which ε₁ rises through zero with an ε₂ under 2, or under 5 if that zero is sharp. The strongest peak of energy loss can lie far higher. Over 8 eV ε₁ often grazes zero, so the plasmon can be many eV wide, and another zero could have counted. Its energy hasn't been tested against measurement.", "The remaining notes are on the crystal's structure and ground state.", "r²SCAN puts the magnetic metals Cr, Fe and Co too low in energy beside many of their compounds, so one that has been made can seem unstable, most of all where that element is among its competing phases."], "structure": {"cell": {"a": 7.005, "b": 4.105, "c": 10.279}, "sites": [["Y", "2a", 0, 0, 0], ["Y", "2b", 0.5, 0, 0.1206], ["Co", "2a", 0, 0, 0.2715], ["Pd", "2b", 0.5, 0, 0.8425], ["Al", "4c", 0.1856, 0, 0.7174], ["Al", "4c", 0.2938, 0, 0.398]], "relaxed_in": "r²SCAN", "starting_structure": "a calculated one from the Open Quantum Materials Database"}, "values": {"unscreened_plasma_energy_of_free_electrons_eV": 3.65, "least_unscreened_plasma_energy_over_polarisations_eV": 2.85, "polarisation_of_plasmon_and_onset": "along b", "lowest_plasmon_eV": 15.03, "interband_onset_eV": null, "reflectance_percent": {"450 nm": 54, "550 nm": 52, "633 nm": 55, "650 nm": 56}, "permittivity_at_633_nm": {"ε1": -1.8, "ε2": 19}, "dip_in_reflectance": {"wavelength_nm": 490, "reflectance_percent": 50}, "interband_ε2": {"0.5 eV": 51, "0.75 eV": 33, "1 eV": 20, "1.25 eV": 22, "1.5 eV": 26, "2 eV": 18, "3 eV": 11, "5 eV": 7.8}, "plasmonic_quality_−ε1/ε2_at_633_nm": 0.09, "colour_CIELAB": {"L*": 77, "a*": 3, "b*": 0, "C*": 3}, "sunlight_absorbed_by_an_opaque_piece_percent": 44, "daylight_through_a_10_nm_film_percent": 26, "width_of_hyperbolic_range_eV": 0.0, "absorption_of_a_small_sphere_in_water_um2_per_um3": {"400 to 700 nm": 18, "700 to 1350 nm": 5.6}, "mean_interband_ε2_from_800_to_2500_nm": 28}, "ground_state": {"method": "r²SCAN", "program": "dft", "energy_above_hull_meV_per_atom": 46, "magnetic_order": "none"}, "notes_on_the_results": {"notes": ["The free electrons' plasma energy is 3.65 eV (2.8 along a, 4.4 along b and 3.5 along c). The plasmon is given for light polarised along b, where the crystal conducts best. That polarisation's ε₁ first rises through zero at 1.24 eV, but with an ε₂ of 18 that is too damped to count as a plasmon. The lowest zero that is sharp, or has little loss, is the plasmon at 15.03 eV.", "Up to 8 eV, the mean ε₂ of the transitions between bands has a local peak of 26 at 1.5 eV. For light polarised along b, the ε₂ of the transitions between bands is already over 1 at 0.3 eV, the lowest energy that is looked at, so no onset is given. A clear window, in which it stays under 1 just above the plasmon, is looked for only where the plasmon lies under 5 eV.", "At 633 nm, by axis, ε is −1.6 + 18i along a, −6.3 + 19i along b and 2.5 + 20i along c. Depending on the polarisation, it reflects 54% along a, 60% along b and 52% along c, a contrast of 8 points.", "The absorption of a small sphere of it in water has no strong, clear peak between 0.5 and 5 eV, but rises to 57 μm² per μm³ by 5 eV. The sphere's plasmon needs ε₁ near −3.5 and a small ε₂.", "From 3.24 eV to 4.75 eV, ε₁ is negative for one polarisation and positive for another, and that is the widest of several such stretches. But to count as hyperbolic it has to be larger in size than ε₂ in both, and no such range is 0.05 eV wide. Within that stretch it comes nearest at 4.31 eV, where ε is −2.0 + 7.2i along a, 2.2 + 8.4i along b and −0.02 + 6.8i along c."]}, "run_times": {"this_property": ["r²SCAN single point with independent-particle optics (8 atoms, 480 k-points, 240-point k-mesh for the optics, 100 bands, k·p interpolation between the k-points): 87 s on 4 vCPUs (AMD EPYC)."]}}